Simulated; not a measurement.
{"formula": "YNi7O12", "space_group": "Im-3", "property": "a calculation that gave no result", "of": {"calculation": "magnetocrystalline anisotropy", "settings": {"functional": "r2SCAN", "self-consistent": false}}, "method": {"name": "magnetocrystalline anisotropy, for the crystal as relaxed in r²SCAN+U (U = 2.4 eV on Ni)", "program": "dft"}, "notes": ["The remaining notes are on the crystal's structure and ground state.", "r²SCAN+U can choose the wrong magnetic order, or give one to a crystal that really has none."], "caution": "The crystal's structure or ground state is in some doubt; see the notes after the results.", "structure": {"cell": {"a": 7.189}, "sites": [["Y", "2a", 0, 0, 0], ["Ni", "6b", 0, 0.5, 0.5], ["Ni", "8c", 0.25, 0.25, 0.25], ["O", "24g", 0, 0.1744, 0.3071]], "relaxed_in": "r²SCAN+U (U = 2.4 eV on Ni)", "starting_structure": "a calculated one from the Open Quantum Materials Database"}, "ground_state": {"method": "r²SCAN+U", "program": "dft", "energy_above_hull_meV_per_atom": 72, "magnetic_order": "ferromagnetic"}, "notes_on_the_results": {"notes": ["No orbital moments are given, since the spins' response to spin–orbit coupling could not be solved. By its cubic symmetry the crystal has no anisotropy of second order.", "The remaining notes are on the crystal's structure and ground state.", "The Ni ions lie on a symmetry axis and, by a rough count from the net moment, may have their d level partly filled, and no run started from a Jahn–Teller distortion that alternates from ion to ion. So r²SCAN+U could have missed a gap that needs such a distortion, or an order of the orbitals or charges.", "The crystal comes out as a metal with its U, which suits insulators: a U favours moments, and an order of charges or orbitals that would open a gap can be missed."]}, "run_times": {"this_calculation": ["r²SCAN single point with force-theorem magnetic anisotropy, stopped by an error (20 atoms, 6×6×6 k-mesh, spin-polarised): 33 s on 16 vCPUs (AMD EPYC)."]}}